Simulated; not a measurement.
{"material": "amorphous B₀.₇Y₀.₃O₁.₅ on 4H-SiC", "family": "amorphous insulators on GaN and silicon carbide", "design": {"channel": "4H-SiC", "host": "B", "guest": "Y", "share": 0.3, "nitrogen": 0}, "what": "one cell of amorphous B₀.₇Y₀.₃O₁.₅", "formula": "Y15B35O75", "method": "Quenched from the melt with the learned potential PET-MAD, which also gave the vibrations, and relaxed with its cell in r²SCAN (our DFT code). The gap with vibrations is from one snapshot, so its difference from the gap at rest is noisy. A gap is at Γ. It passes over one filled level for every 20 anions, and up to as many empty ones that are spread over fewer than ten atoms. The optical permittivity is from r²SCAN in VASP.", "check_against_measurements": {"summary": "Barriers for holes were compared with 18 photoemission values from three groups, mostly of simple oxides on GaN. A change of insulator within one group's values was 0.63 eV off, against 1.03 eV for predicting no change, but among the metal oxides alone it was hardly better than predicting no change. Barriers for electrons failed the same check (1.6 eV off, no better than no change), and oxynitrides, the interface's own dipole and the other properties are unchecked.", "properties": {"barrier for holes": {"bar": "missed, with an error in a change of 0.63 eV, where 0.5 was allowed and predicting no change gives 1.03", "least_change_taken_as_resolved": "0.65 eV"}}, "failed": {"barrier for electrons": "an error in a change of 1.63 eV, against a bar of 0.50 and 1.60 for predicting no change"}}, "known_limit": "Against 12 measured cases on GaN and SiC, ten of this method's conduction edges were within about 0.8 eV, as often high as low. MgO's was about 3 eV too low, and that of an oxide of Al and Ti 1.5 eV too high. So a change in the barrier for electrons between insulators was no better than predicting none.", "caveats": ["By our own rule, a cell is partly crystallised if its cations' strongest Bragg peak is over half a perfect crystal's. Glassy ones have 0.15 to 0.4 of it, and some lie between.", "The hybrid's gaps of these glasses can miss those of real films by about 2 eV either way. Silica's is 9.9 eV against a measured 8.9 (Afanas'ev and Stesmans, 2000), and MgO's barriers on GaN are 2.3 eV for holes and 0.1 for electrons, against a measured 1.2 and 2.8 (Supardan and colleagues, 2019)."], "quench_ps": 14.4, "partly_crystallised": false, "density_g_cm3": 3.027, "optical_permittivity_zz": 2.711, "gap_ev": {"r2scan": 5.217, "hse06": 6.339, "dielectric_dependent_pbe0": 8.26, "dielectric_dependent_pbe0_with_vibrations": 8.129}, "cations": {"B": {"anions_around": 3.029, "median_bond_angstrom": 1.375}, "Y": {"anions_around": 6.8, "median_bond_angstrom": 2.341}}, "largest_force_left_ev_angstrom": 0.026, "structure_from_learned_potential": {"lattice_angstrom": [[11.747, 0.0, 0.0], [0.0, 11.747, 0.0], [0.0, 0.0, 11.747]], "sites_fractional": [["B", 0.4255, 0.5768, 0.9759], ["O", 0.4156, 0.0279, 0.1488], ["O", 0.7808, 0.5981, 0.6329], ["O", 0.0163, 0.1876, 0.3912], ["B", 0.5886, 0.2132, 0.6297], ["O", 0.0292, 0.4755, 0.4475], ["O", 0.004, 0.5505, 0.7725], ["B", 0.7549, 0.583, 0.1093], ["O", 0.17, 0.5916, 0.3644], ["Y", 0.5046, 0.7215, 0.5303], ["B", 0.9338, 0.4615, 0.8071], ["O", 0.916, 0.1593, 0.749], ["O", 0.7829, 0.7989, 0.5837], ["B", 0.4102, 0.9666, 0.6055], ["O", 0.4768, 0.2864, 0.3471], ["Y", 0.5583, 0.3603, 0.0189], ["O", 0.2372, 0.6878, 0.8243], ["O", 0.5704, 0.2298, 0.5138], ["O", 0.5169, 0.5383, 0.0254], ["O", 0.5764, 0.5705, 0.631], ["O", 0.1032, 0.8623, 0.4258], ["B", 0.2675, 0.6207, 0.5879], ["O", 0.6963, 0.3829, 0.8917], ["Y", 0.2443, 0.7531, 0.3555], ["O", 0.9401, 0.357, 0.7583], ["B", 0.6825, 0.0554, 0.3516], ["O", 0.5146, 0.2535, 0.7058], ["O", 0.5474, 0.2473, 0.163], ["Y", 0.1292, 0.5615, 0.9444], ["O", 0.2871, 0.0709, 0.3018], ["B", 0.7715, 0.4464, 0.9456], ["B", 0.7702, 0.7768, 0.466], ["O", 0.5981, 0.1245, 0.3149], ["B", 0.6448, 0.787, 0.7889], ["B", 0.1382, 0.4033, 0.1709], ["O", 0.7505, 0.4774, 0.0603], ["Y", 0.5208, 0.8976, 0.0311], ["B", 0.3136, 0.3333, 0.5652], ["O", 0.7154, 0.0404, 0.4607], ["O", 0.1729, 0.7255, 0.0437], ["B", 0.4898, 0.2939, 0.4618], ["B", 0.1261, 0.5431, 0.4573], ["B", 0.2285, 0.3411, 0.7794], ["O", 0.4756, 0.9085, 0.527], ["O", 0.8629, 0.7878, 0.3997], ["B", 0.3263, 0.6271, 0.7901], ["O", 0.2928, 0.9531, 0.6073], ["B", 0.2259, 0.9514, 0.704], ["O", 0.2983, 0.367, 0.677], ["B", 0.4012, 0.1025, 0.0583], ["O", 0.4679, 0.0745, 0.9682], ["O", 0.2011, 0.4326, 0.8417], ["O", 0.419, 0.5895, 0.8555], ["O", 0.0925, 0.3857, 0.28], ["Y", 0.9779, 0.8703, 0.5742], ["O", 0.0697, 0.9315, 0.0441], ["B", 0.7563, 0.4031, 0.4813], ["O", 0.5514, 0.8201, 0.2041], ["B", 0.4624, 0.8059, 0.2746], ["O", 0.8182, 0.1046, 0.1227], ["O", 0.7571, 0.587, 0.2299], ["O", 0.4417, 0.3341, 0.8871], ["B", 0.2268, 0.2287, 0.1047], ["O", 0.306, 0.7087, 0.5267], ["B", 0.3537, 0.0009, 0.2469], ["O", 0.9992, 0.7233, 0.8798], ["B", 0.2876, 0.7181, 0.0337], ["B", 0.0059, 0.4433, 0.338], ["O", 0.244, 0.2757, 0.4996], ["O", 0.8715, 0.4901, 0.9012], ["O", 0.3408, 0.591, 0.6788], ["O", 0.7446, 0.4932, 0.4035], ["O", 0.7514, 0.6859, 0.0611], ["O", 0.9081, 0.4659, 0.2817], ["O", 0.3204, 0.1849, 0.0479], ["O", 0.094, 0.8382, 0.2285], ["O", 0.4673, 0.0339, 0.6809], ["O", 0.4229, 0.3693, 0.5265], ["O", 0.3259, 0.6052, 0.034], ["O", 0.2666, 0.9838, 0.8089], ["O", 0.5779, 0.8011, 0.6977], ["Y", 0.4737, 0.4314, 0.7315], ["B", 0.8863, 0.0445, 0.7795], ["O", 0.6291, 0.8348, 0.8934], ["Y", 0.7482, 0.7905, 0.2382], ["Y", 0.1625, 0.8526, 0.8971], ["Y", 0.979, 0.1054, 0.0405], ["O", 0.3541, 0.8097, 0.0098], ["O", 0.0948, 0.4714, 0.0958], ["O", 0.6816, 0.1513, 0.6607], ["Y", 0.1868, 0.2215, 0.3376], ["Y", 0.8226, 0.8263, 0.952], ["O", 0.9325, 0.7191, 0.6881], ["O", 0.1188, 0.9014, 0.7019], ["O", 0.9522, 0.0315, 0.4935], ["O", 0.703, 0.4224, 0.5852], ["O", 0.1313, 0.1723, 0.1273], ["O", 0.2386, 0.3358, 0.1563], ["O", 0.4388, 0.7183, 0.345], ["O", 0.7372, 0.9877, 0.2688], ["O", 0.8085, 0.3076, 0.4564], ["B", 0.9777, 0.6661, 0.7819], ["B", 0.0278, 0.8625, 0.1287], ["O", 0.7143, 0.9317, 0.0802], ["O", 0.6643, 0.759, 0.4234], ["Y", 0.6422, 0.9695, 0.6191], ["O", 0.2168, 0.2304, 0.8], ["B", 0.9943, 0.0769, 0.3959], ["O", 0.369, 0.8865, 0.2773], ["B", 0.544, 0.2196, 0.2721], ["B", 0.7555, 0.0166, 0.1517], ["B", 0.6853, 0.5354, 0.6168], ["B", 0.9404, 0.2543, 0.8194], ["O", 0.9012, 0.0013, 0.8857], ["O", 0.9174, 0.8288, 0.1263], ["O", 0.7548, 0.7396, 0.7801], ["O", 0.0169, 0.0054, 0.3034], ["O", 0.844, 0.9847, 0.6894], ["B", 0.8047, 0.5113, 0.3079], ["O", 0.1733, 0.5567, 0.5656], ["Y", 0.3857, 0.1582, 0.8144], ["O", 0.9606, 0.2456, 0.9286], ["B", 0.8057, 0.7094, 0.67], ["B", 0.0664, 0.902, 0.3237], ["Y", 0.8413, 0.1663, 0.5611]]}, "structure_after_r2scan": {"lattice_angstrom": [[11.472, 0.072, -0.276], [0.072, 11.842, 0.02], [-0.276, 0.02, 11.765]], "sites_fractional": [["B", 0.4238, 0.5699, 0.9995], ["O", 0.4299, 0.0176, 0.1433], ["O", 0.7878, 0.6077, 0.6242], ["O", 0.0524, 0.1845, 0.3535], ["B", 0.5874, 0.219, 0.6349], ["O", 0.044, 0.4653, 0.449], ["O", 0.0025, 0.5538, 0.7683], ["B", 0.7515, 0.5807, 0.0991], ["O", 0.1481, 0.6174, 0.3799], ["Y", 0.5135, 0.7164, 0.5291], ["B", 0.9266, 0.4698, 0.7996], ["O", 0.9134, 0.1663, 0.7492], ["O", 0.7773, 0.8074, 0.5813], ["B", 0.4062, 0.9633, 0.6041], ["O", 0.4487, 0.2798, 0.3593], ["Y", 0.5689, 0.3498, 0.0293], ["O", 0.2369, 0.6878, 0.8356], ["O", 0.5765, 0.2495, 0.5196], ["O", 0.5089, 0.517, 0.0556], ["O", 0.5851, 0.5581, 0.6265], ["O", 0.1037, 0.8836, 0.4229], ["B", 0.2765, 0.6197, 0.5997], ["O", 0.6629, 0.4235, 0.8671], ["Y", 0.244, 0.7654, 0.3685], ["O", 0.9362, 0.3621, 0.7623], ["B", 0.6667, 0.0512, 0.3571], ["O", 0.5107, 0.256, 0.7079], ["O", 0.5372, 0.2545, 0.1815], ["Y", 0.128, 0.5623, 0.9519], ["O", 0.2965, 0.0729, 0.2845], ["B", 0.7535, 0.467, 0.9251], ["B", 0.7696, 0.7819, 0.4636], ["O", 0.5742, 0.121, 0.3317], ["B", 0.6531, 0.7869, 0.7863], ["B", 0.1447, 0.3848, 0.1665], ["O", 0.7487, 0.4771, 0.0449], ["Y", 0.5266, 0.8861, 0.0246], ["B", 0.3168, 0.3298, 0.585], ["O", 0.7111, 0.0369, 0.4647], ["O", 0.1669, 0.7299, 0.0498], ["B", 0.4809, 0.3031, 0.4713], ["B", 0.1248, 0.5503, 0.4671], ["B", 0.2321, 0.3485, 0.7897], ["O", 0.4713, 0.9052, 0.5268], ["O", 0.8652, 0.7989, 0.404], ["B", 0.329, 0.6266, 0.8068], ["O", 0.2871, 0.9465, 0.6083], ["B", 0.2249, 0.9492, 0.7064], ["O", 0.3032, 0.3739, 0.6915], ["B", 0.4143, 0.0917, 0.0522], ["O", 0.4847, 0.0664, 0.9658], ["O", 0.2075, 0.4399, 0.8521], ["O", 0.422, 0.5857, 0.8795], ["O", 0.1217, 0.3923, 0.2831], ["Y", 0.9742, 0.8896, 0.5644], ["O", 0.0272, 0.9148, 0.0351], ["B", 0.7806, 0.4064, 0.474], ["O", 0.5472, 0.8029, 0.1962], ["B", 0.4602, 0.7975, 0.2692], ["O", 0.7911, 0.1094, 0.1319], ["O", 0.7662, 0.5805, 0.2187], ["O", 0.4478, 0.3239, 0.8984], ["B", 0.2236, 0.2052, 0.0816], ["O", 0.3169, 0.7018, 0.5338], ["B", 0.3622, 0.9968, 0.237], ["O", 0.0014, 0.7231, 0.8763], ["B", 0.2842, 0.7225, 0.0423], ["B", 0.0271, 0.4408, 0.3356], ["O", 0.2573, 0.2502, 0.5307], ["O", 0.8545, 0.5055, 0.8817], ["O", 0.3495, 0.5951, 0.6967], ["O", 0.7672, 0.4958, 0.396], ["O", 0.7373, 0.6823, 0.0509], ["O", 0.927, 0.4624, 0.2724], ["O", 0.3284, 0.1696, 0.0371], ["O", 0.0988, 0.8492, 0.2266], ["O", 0.4646, 0.035, 0.6769], ["O", 0.4154, 0.3782, 0.5331], ["O", 0.3265, 0.6118, 0.0525], ["O", 0.2708, 0.9826, 0.8108], ["O", 0.5777, 0.7965, 0.6963], ["Y", 0.4899, 0.4351, 0.7541], ["B", 0.8808, 0.0528, 0.774], ["O", 0.6392, 0.8379, 0.8882], ["Y", 0.7471, 0.782, 0.2361], ["Y", 0.1598, 0.8571, 0.9008], ["Y", 0.9484, 0.1068, 0.0369], ["O", 0.3476, 0.8131, 0.0112], ["O", 0.0979, 0.4502, 0.0874], ["O", 0.6789, 0.1501, 0.6661], ["Y", 0.229, 0.229, 0.3504], ["Y", 0.8365, 0.8218, 0.9578], ["O", 0.9422, 0.7281, 0.6789], ["O", 0.1147, 0.9029, 0.7049], ["O", 0.9619, 0.061, 0.483], ["O", 0.7321, 0.4253, 0.5779], ["O", 0.1256, 0.1517, 0.063], ["O", 0.2313, 0.3, 0.1543], ["O", 0.4362, 0.7149, 0.3436], ["O", 0.7119, 0.9846, 0.2713], ["O", 0.8274, 0.3082, 0.4469], ["B", 0.9826, 0.6706, 0.7747], ["B", 0.0191, 0.8462, 0.1304], ["O", 0.7228, 0.9218, 0.0874], ["O", 0.6654, 0.7532, 0.4149], ["Y", 0.6397, 0.9703, 0.6233], ["O", 0.2152, 0.239, 0.8083], ["B", 0.0017, 0.0887, 0.3783], ["O", 0.3708, 0.8846, 0.2726], ["B", 0.5249, 0.2178, 0.2856], ["B", 0.7415, 0.0142, 0.1595], ["B", 0.6989, 0.5336, 0.6107], ["B", 0.9186, 0.2616, 0.8223], ["O", 0.8816, 0.0078, 0.8794], ["O", 0.9188, 0.7888, 0.1387], ["O", 0.7665, 0.7438, 0.7764], ["O", 0.9918, 0.0047, 0.2918], ["O", 0.8498, 0.9943, 0.6773], ["B", 0.8222, 0.508, 0.2983], ["O", 0.18, 0.5571, 0.5753], ["Y", 0.3849, 0.1577, 0.8156], ["O", 0.9047, 0.2529, 0.9322], ["B", 0.8123, 0.7171, 0.6645], ["B", 0.0609, 0.9129, 0.317], ["Y", 0.8337, 0.1706, 0.5597]]}, "run_times": ["r²SCAN and HSE06 on the channel's crystal in our DFT code (8 atoms): 8 s on 16 vCPUs (Intel Xeon).", "melt, quench and vibrations of the glass with PET-MAD, 6 runs (125 atoms): 1,434 to 1,742 s each on 4 vCPUs (Intel Xeon).", "r²SCAN relaxation of the glass in our DFT code, 6 runs (125 atoms): 213 to 490 s each on 16 vCPUs (AMD EPYC, Intel Xeon).", "levels of the glass in our DFT code, once with HSE06 and twice with dielectric-dependent PBE0, 6 runs (125 atoms): 249 to 910 s each on 16 vCPUs (AMD EPYC, Intel Xeon).", "melt and quench of the insulator on the channel with PET-MAD, 10 runs (290 atoms): 879 to 3,133 s each on 16 vCPUs (AMD EPYC, Intel Xeon).", "r²SCAN relaxation of the stack in our DFT code, 10 runs (386 atoms): 173 to 389 s each on 16 vCPUs (AMD EPYC, Intel Xeon)."]}